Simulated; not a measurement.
{"formula": "Na4UMo4O16", "space_group": "I4_1/a", "property": "effective masses", "method": {"name": "r²SCAN+U without spin–orbit coupling or phonons, as the bare bands' conductivity masses, averaged over each edge's carriers at 300 K", "program": "The DFT code and BoltzTraP2 26.3.1"}, "notes": ["A carrier's mass is the harmonic mean over directions.", "The distance to the next band is the least at one k-point, among the states within 0.1 eV of the edge.", "The masses are averaged over magnetic domains.", "A density-of-states mass is that of one band with both spins which would hold as many carriers.", "The moments are held in their order, which a real crystal may have lost at 300 K. Another order, even of nearly the same energy, can halve or double a heavy mass.", "Values are capped at 50 mₑ. A heavier mass is only rough, and the interpolation's noise can make it far too light.", "These masses can depend strongly on the U, and with the same U two codes differed by a quarter in one of our tests. Real carriers in such a crystal may hop as small polarons, which are left out.", "In reality an actinide's 5f bands are much changed by spin–orbit coupling and by correlation, which are left out, so the figures for any edge that is made of them are only a rough guide.", "Coordinates of k are in the reciprocal axes of the conventional cell.", "The remaining notes are on the crystal's structure and ground state.", "The ground state's moments on uranium are the spins alone, without the orbital moments that spin–orbit coupling brings. The real moments on uranium, and their order, may be quite different, or they may vanish.", "In our tests on UO₂, CeO₂ and CeF₃, the gap in r²SCAN+U was about 1 to 3 eV too narrow (against the measured gaps in Chen and Kaltsoyannis, J. Phys. Chem. C 126, 11426, 2022; Lukens et al., Chemical Science, 2023; and Itoh et al., Journal of Luminescence, 2009).", "With spin–orbit coupling a gap in r²SCAN+U is usually too narrow, so it needn't be nearer the real one than the gap without.", "r²SCAN+U can choose the wrong magnetic order, or give one to a crystal that really has none."], "caution": "Some of these results are doubtful; see the notes after them.", "structure": {"origin_choice": 2, "cell": {"a": 11.353, "c": 11.748}, "sites": [["Na", "16f", 0.118, 0.0313, 0.3443], ["U", "4a", 0, 0.25, 0.125], ["Mo", "16f", 0.0909, 0.0683, 0.8678], ["O", "16f", 0.0407, 0.4065, 0.7971], ["O", "16f", 0.061, 0.3642, 0.2856], ["O", "16f", 0.0855, 0.4255, 0.0603], ["O", "16f", 0.179, 0.4569, 0.4793]], "relaxed_in": "r²SCAN+U (U = 1 eV on uranium and 2.7 eV on Mo)", "starting_structure": "a calculated one from the Materials Project"}, "values": {"electron_mass_mₑ": "over 50", "electron_masses_by_direction_mₑ": {"in the ab plane": "over 50", "along c": "over 50"}, "electron_density_of_states_mass_mₑ": 14, "effective_density_of_conduction_states_at_300_K_per_cm3": 1.4e+21, "conduction_bottom_at": "zone-boundary point k = (0, 0, 1)", "distance_to_the_next_conduction_band_of_its_spin_eV": 0.0, "distance_to_the_conduction_bottom_of_the_other_spin_eV": 0.69, "hole_mass_mₑ": "over 50", "hole_masses_by_direction_mₑ": {"in the ab plane": "over 50", "along c": "over 50"}, "hole_density_of_states_mass_mₑ": 14, "effective_density_of_valence_states_at_300_K_per_cm3": 1.3e+21, "valence_top_at": "zone-boundary point k = (0, 0, 1)", "distance_to_the_next_valence_band_of_its_spin_eV": 0.0, "distance_to_the_valence_top_of_the_other_spin_eV": 1.92}, "ground_state": {"method": "r²SCAN+U", "program": "dft", "energy_above_hull_meV_per_atom": 0, "magnetic_order": "ferromagnetic", "kind_of_order_is_decided_in_this_method": false}, "notes_on_the_results": {"notes": ["Electrons, whose edge lies at the zone-boundary point k = (0, 0, 1): 110 mₑ in the ab plane and 510 along c, with a harmonic mean of 150. Their density-of-states mass, that of one band with both spins which would hold as many carriers as all their valleys do, is 14.4 mₑ. At the edge's own wavevector, the next band of its spin lies 0.03 eV higher. Among the states within 0.1 eV of the edge, that vertical distance falls to zero. The other spin's edge lies about 0.69 eV higher.", "Holes, whose edge lies at the zone-boundary point k = (0, 0, 1): 100 mₑ in the ab plane and 720 along c, with a harmonic mean of 150. Their density-of-states mass, that of one band with both spins which would hold as many carriers as all their valleys do, is 13.9 mₑ. At the edge's own wavevector, the next band of its spin lies 0.02 eV lower. Among the states within 0.1 eV of the edge, that vertical distance falls to zero. The other spin's edge lies about 1.92 eV lower.", "The gap of these bands, 1.68 eV, is well under HSE06's, 3.02, so their edges may be other states than the real ones, or have other shapes.", "The interpolation failed our checks on a uniform k-mesh of 72 points, so these masses are from one of 192, with any finer points near the band edges.", "The remaining notes are on the crystal's structure and ground state.", "The magnetic order is undecided, since the lowest states are too close to rank with confidence.", "An order of the f orbitals shifts atoms by up to 0.02 Å, which is averaged out in the structure that is given.", "The ground state's band edges weren't searched for again with spin–orbit coupling, so its gap with that may be too wide."], "on_the_method": {"known_error": "We have no test on magnets or on bands as narrow as its electrons' and holes', whose masses depend strongly on the functional and the U, and whose real carriers often hop as small polarons."}}, "run_times": {"this_property": ["r²SCAN+U single point with band energies, 10 runs (50 atoms, 4×4×4 k-mesh, spin-polarised): from 4.7 min (bands at 2 k-points) to 27 min (bands at 320 k-points) on 16 vCPUs (AMD EPYC), summing to 2.4 h.", "BoltzTraP2, band interpolation and Boltzmann transport, 2 runs (50 atoms, 10 bands): 3 s (23 irreducible k-points) and 3 s (119 irreducible k-points) on 4 vCPUs (Intel Xeon).", "Together these used 39 vCPU-hours."]}}